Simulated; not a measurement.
{"formula": "Ni2ScSbO6", "space_group": "R3", "property": "lattice thermal conductivity", "of": {"temperature_K": 600}, "method": {"name": "the phonons' Boltzmann equation with three-phonon, four-phonon and isotope scattering but none by spins, and wave-like tunnelling between branches, on forces from r²SCAN+U", "program": "The DFT code, phono3py 4.13 and FourPhonon 1.3, with our own scripts for the force constants", "known_error": "In our test of r²SCAN near 300 K on 44 crystals that are bonded in three dimensions, it lay typically 13% above single crystals' measured values and 50% above polycrystals', and one in ten was off by a factor of 2. None of those was a metal or a magnet, or held hydrogen."}, "notes": ["The crystal is taken as perfectly ordered, and any mixing of its elements on one kind of site, as in a solid solution, would usually lower the conductivity, and greatly if their masses differ widely.", "The conductivity is a mean over directions, for the perfect lattice as it is at 0 K, whether or not that survives to this temperature.", "The force constants were fitted to the forces in 142 randomly displaced supercells, with Born charges found by perturbation theory with PBEsol+U, on the crystal as relaxed in that, with a U of 6.2 eV on Ni.", "The forces are those of the ferrimagnetic state that was calculated, at 0 K. Heat that the spins carry is left out, and so is their scattering of phonons. That scattering would lower the lattice's part, above all where the spins are disordered. In our test at 300 K, MnF₂, MnO and MnTe, and NiO and Fe₂O₃ with a U, came out at 0.7 to 1.4 times their measured conductivities, but Cr₂O₃ at 3.4 times.", "The strongest bonds set the cubic forces' share, which says little of a loosely held atom.", "The carriers' medians are weighted by the heat that each mode carries, and that of the free path needn't be the product of the other two. These medians follow whichever modes still carry the heat, so more scattering can raise them.", "Branches are counted from the lowest at each wavevector.", "The phonons' mesh has 1,089 wavevectors, and a listed mode's share of the heat is that of all its equivalent wavevectors together. The modes nearest Γ also stand for the longer waves that the mesh misses, so their shares, and those of the lowest frequencies, depend on the mesh.", "Tunnelling between branches is in the conductivity, and is left out of the shares of the heat and of the medians.", "The grains' walls are taken to scatter every phonon. The values by axis within one grain have the bulk crystal's tunnelling.", "An element's sites are numbered in the order in which the structure lists them.", "The heat capacity and the diffusivity too are the vibrations' alone.", "Wavevectors q are in the reciprocal axes of the conventional cell.", "The values leave out spin–orbit coupling.", "The remaining notes are on the crystal's structure and ground state.", "In our tests on oxides of divalent Mn or Ni, the gap in r²SCAN with a U was mostly too narrow, by up to 1.8 eV.", "r²SCAN+U can choose the wrong magnetic order, or give one to a crystal that really has none."], "structure": {"cell": {"a": 5.174, "c": 14.066}, "sites": [["Ni", "3a", 0, 0, 0], ["Ni", "3a", 0, 0, 0.4951], ["Sc", "3a", 0, 0, 0.2033], ["Sb", "3a", 0, 0, 0.6967], ["O", "9b", 0.0298, 0.3472, 0.7642], ["O", "9b", 0.0375, 0.6667, 0.269]], "relaxed_in": "r²SCAN+U (U = 2.4 eV on Ni)", "starting_structure": "a calculated one from the Materials Project"}, "values": {"conductivity_W_per_m_K": 6.4, "conductivity_by_axis_W_per_m_K": {"a": 6.2, "b": 6.2, "c": 6.7}, "isotopically_pure_conductivity_W_per_m_K": 6.4, "conductivity_in_100_nm_grains_W_per_m_K": 4.3, "conductivity_by_axis_within_one_100_nm_grain_W_per_m_K": {"a": 4.3, "b": 4.3, "c": 4.4}, "frequency_below_which_heat_is_carried_in_100_nm_grains_cm-1": {"50%": 95, "90%": 218}, "percent_of_heat_by_the_lowest_three_branches_in_100_nm_grains": 84, "lattice_thermal_diffusivity_mm2_per_s": 1.8, "isochoric_heat_capacity_MJ_per_m3_K": 3.53, "heat_carriers": {"median_free_path_nm": 38, "median_speed_km_per_s": 3.7, "median_lifetime_ps": 8.0, "percent_of_heat_capacity_that_carries_half_the_heat": 0.5}, "frequency_below_which_heat_is_carried_cm-1": {"50%": 75, "90%": 163}, "percent_of_heat_by_frequency_cm-1": {"0 to 50": 30, "50 to 75": 20, "75 to 100": 17, "100 to 125": 14, "125 to 150": 7, "150 to 175": 3, "175 to 200": 1, "200 to 225": 2, "225 to 250": 2, "over 250": 4}, "percent_of_heat_by_branch": {"1": 38, "2": 24, "3": 28, "4": 1, "5": 1, "6": 1, "7 to 30": 8}, "modes_that_carry_the_most_heat": [{"branch": 3, "at": "q = (1/11, 0, 0)", "equivalent_wavevectors": 6, "frequency_cm-1": 50, "speed_km_per_s": 7.2, "lifetime_ps": 24, "percent_of_heat": 7.1}, {"branch": 1, "at": "q = (1/11, 0, 0)", "equivalent_wavevectors": 6, "frequency_cm-1": 26, "speed_km_per_s": 3.8, "lifetime_ps": 61, "percent_of_heat": 5.1}, {"branch": 1, "at": "q = (1/11, 0, 1/3)", "equivalent_wavevectors": 6, "frequency_cm-1": 39, "speed_km_per_s": 3.7, "lifetime_ps": 60, "percent_of_heat": 4.8}, {"branch": 3, "at": "q = (0, 0, 1/3)", "equivalent_wavevectors": 2, "frequency_cm-1": 55, "speed_km_per_s": 6.8, "lifetime_ps": 32, "percent_of_heat": 3.9}, {"branch": 1, "at": "q = (0, 1/11, 1/3)", "equivalent_wavevectors": 6, "frequency_cm-1": 39, "speed_km_per_s": 3.7, "lifetime_ps": 45, "percent_of_heat": 3.6}, {"branch": 2, "at": "q = (1/11, 0, 0)", "equivalent_wavevectors": 6, "frequency_cm-1": 29, "speed_km_per_s": 4.2, "lifetime_ps": 24, "percent_of_heat": 2.5}, {"branch": 3, "at": "q = (1/11, 0, 1/3)", "equivalent_wavevectors": 6, "frequency_cm-1": 75, "speed_km_per_s": 6.9, "lifetime_ps": 8.1, "percent_of_heat": 2.2}, {"branch": 2, "at": "q = (0, 1/11, 1/3)", "equivalent_wavevectors": 6, "frequency_cm-1": 41, "speed_km_per_s": 3.9, "lifetime_ps": 24, "percent_of_heat": 2.1}], "heat_capacity_weighted_anharmonic_linewidth_percent_of_frequency": 3.0, "cubic_forces_at_classical_thermal_displacements_percent_of_harmonic": 20, "four_phonon_percent_of_heat_carrying_phonons_scattering": 6, "tunnelling_percent_of_conductivity": 7}, "ground_state": {"method": "r²SCAN+U", "program": "dft", "energy_above_hull_meV_per_atom": 0, "magnetic_order": "ferrimagnetic"}, "notes_on_the_results": {"notes": ["The conductivity would be 6% higher without four-phonon scattering, and unchanged in the relaxation-time approximation.", "Our own correction for the longest sound waves, which phono3py's mesh samples poorly, gives 14% of the conductivity.", "Tunnelling isn't calculated again for the mean values without four-phonon scattering, with one isotope of each element and in grains, but is held at 0.46 W/(m K).", "By the fitted force constants, the lowest optical mode at Γ is 181 cm⁻¹, moving the atoms mostly along c, with 71% of its kinetic energy on Ni (51% on Ni1 and 20% on Ni2) and 17% on Sb; and the lowest mode of the waves that double the cell, at q = (0, 1/2, 1), is 119 cm⁻¹, with 41% of its kinetic energy on Sb, 29% on Ni (16% on Ni1 and 13% on Ni2), 19% on O (10% on O2) and 11% on Sc.", "A separate calculation of its harmonic spectrum, by frozen waves, found no imaginary mode at its own wavevectors.", "The remaining notes are on the crystal's structure and ground state.", "Its opposed Ni moments are equal, as in an antiferromagnet, and it counts as ferrimagnetic only because no symmetry relates their sites."]}, "run_times": {"this_property": ["Drawing of randomly displaced supercells: 3 s on 4 vCPUs (Intel Xeon).", "r²SCAN+U single point, 110 runs (spin-polarised): from 12 s (40 atoms, 2×2×2 k-mesh) to 29 s (50 atoms, 12 k-points) on 16 vCPUs (AMD EPYC), summing to 32 min.", "r²SCAN+U single point, 36 runs (30 atoms, spin-polarised): from 18 s (9 k-points) to 33 s (12 k-points) on 4 vCPUs (AMD EPYC), summing to 16 min.", "PBEsol+U single point, 2 runs (10 atoms, spin-polarised): 11 s (98 k-points) and 18 s (7×7×7 k-mesh) on 4 vCPUs (AMD EPYC).", "PBEsol+U relaxation (10 atoms, 98 k-points, spin-polarised, 5 steps): 17 s on 4 vCPUs (AMD EPYC).", "PBEsol+U single point with band energies, 3 runs (10 atoms, 7×7×7 k-mesh, spin-polarised): from 15 s (bands at 15 k-points) to 27 s (bands at 92 k-points) on 4 vCPUs (AMD EPYC), summing to 64 s.", "PBEsol+U DFPT permittivity and Born charges with their ground state (10 atoms, 98 k-points, 128-point k-mesh for the field's response in a reduced basis, 1,152-point k-mesh for the sum of the electric susceptibility, spin-polarised): 2.3 min on 16 vCPUs (AMD EPYC).", "phono3py and FourPhonon, phonon Boltzmann transport with three-phonon scattering and randomly sampled four-phonon processes, after a fit of force constants to given forces (10 atoms, 1,089 three-phonon q-points): 3.7 min on 16 vCPUs (AMD EPYC).", "Together these used 11 vCPU-hours."]}}